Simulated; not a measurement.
{"formula": "LaY3N4", "space_group": "P2/c", "property": "infrared spectrum", "method": {"name": "r²SCAN, from the harmonic vibrations at Γ and the Born charges", "program": "dft", "known_error": "In our tests of r²SCAN on 200 measured infrared and Raman lines of 41 crystals, half of the frequencies were within 1.6% and nine in ten within 7%, soft ones worst, but no intensity was compared with a measurement."}, "notes": ["By symmetry, the optical modes are 10Ag + 14Bg, seen in Raman spectra alone; and 9Au + 12Bu, seen in infrared spectra alone.", "Only a few kinds of bond are examined in naming a mode's motion, so it may also stretch others.", "The lines are at their harmonic, transverse frequencies, and a negative one is imaginary. Stability away from Γ wasn't calculated. Intensities are areas, averaged over directions and for a mole of the formula as it's written. A relative one has the largest as 100, and is null where symmetry forbids the line. Brackets give the direction of the field that is absorbed. Only the main shares of the kinetic energy are given."], "caution": "Some of these results are doubtful; see the notes after them.", "structure": {"cell": {"a": 6.129, "b": 7.083, "c": 6.119, "beta": 109.52}, "sites": [["La", "2e", 0, 0.1265, 0.25], ["Y", "2e", 0, 0.6212, 0.25], ["Y", "2f", 0.5, 0.3769, 0.25], ["Y", "2f", 0.5, 0.8692, 0.25], ["N", "4g", 0.2522, 0.3808, 0.5077], ["N", "4g", 0.2628, 0.1343, 0.9966]], "relaxed_in": "r²SCAN", "starting_structure": "a calculated one from the Alexandria database"}, "values": {"infrared_active_lines": 21, "strongest_line_cm-1": null, "as_calculated_for_the_unstable_structure": {"strongest_line_cm-1": 37, "its_intensity_km_per_mol": 5526, "total_intensity_km_per_mol": 19195, "highest_polar_longitudinal_frequency_cm-1": 552, "lines": [{"frequency_cm-1": -56, "symmetry": "Bu (⊥ b)", "relative_intensity": 96, "raman_active": false, "kinetic_energy": "N 84%", "motion": "stretches Y–N"}, {"frequency_cm-1": 37, "symmetry": "Au (∥ b)", "relative_intensity": 100, "raman_active": false, "kinetic_energy": "N 83%", "motion": "stretches Y–N"}, {"frequency_cm-1": 76, "symmetry": "Bu (⊥ b)", "relative_intensity": 87, "raman_active": false, "kinetic_energy": "N 72%, La 17%", "motion": "stretches Y–N"}, {"frequency_cm-1": 103, "symmetry": "Bg", "relative_intensity": null, "raman_active": true, "kinetic_energy": "La 67%, Y 31%"}, {"frequency_cm-1": 109, "symmetry": "Bg", "relative_intensity": null, "raman_active": true, "kinetic_energy": "Y 73%, La 26%"}, {"frequency_cm-1": 110, "symmetry": "Ag", "relative_intensity": null, "raman_active": true, "kinetic_energy": "Y 61%, La 37%"}, {"frequency_cm-1": 115, "symmetry": "Bu (⊥ b)", "relative_intensity": 3, "raman_active": false, "kinetic_energy": "Y 62%, La 36%"}, {"frequency_cm-1": 115, "symmetry": "Au (∥ b)", "relative_intensity": 0, "raman_active": false, "kinetic_energy": "Y 68%, La 32%"}, {"frequency_cm-1": 116, "symmetry": "Bu (⊥ b)", "relative_intensity": 2, "raman_active": false, "kinetic_energy": "Y 75%, La 23%"}, {"frequency_cm-1": 132, "symmetry": "Ag", "relative_intensity": null, "raman_active": true, "kinetic_energy": "Y 64%, La 29%"}, {"frequency_cm-1": 136, "symmetry": "Bg", "relative_intensity": null, "raman_active": true, "kinetic_energy": "Y 71%, La 23%"}, {"frequency_cm-1": 156, "symmetry": "Bg", "relative_intensity": null, "raman_active": true, "kinetic_energy": "Y 86%"}, {"frequency_cm-1": 156, "symmetry": "Bu (⊥ b)", "relative_intensity": 0, "raman_active": false, "kinetic_energy": "Y 78%, La 21%"}, {"frequency_cm-1": 172, "symmetry": "Bg", "relative_intensity": null, "raman_active": true, "kinetic_energy": "Y 61%, La 31%"}, {"frequency_cm-1": 182, "symmetry": "Bg", "relative_intensity": null, "raman_active": true, "kinetic_energy": "Y 75%, La 20%"}, {"frequency_cm-1": 182, "symmetry": "Ag", "relative_intensity": null, "raman_active": true, "kinetic_energy": "Y 75%, La 20%"}, {"frequency_cm-1": 188, "symmetry": "Bu (⊥ b)", "relative_intensity": 5, "raman_active": false, "kinetic_energy": "Y 77%, La 17%"}, {"frequency_cm-1": 189, "symmetry": "Au (∥ b)", "relative_intensity": 6, "raman_active": false, "kinetic_energy": "Y 75%, La 19%"}, {"frequency_cm-1": 202, "symmetry": "Bu (⊥ b)", "relative_intensity": 19, "raman_active": false, "kinetic_energy": "Y 81%"}, {"frequency_cm-1": 205, "symmetry": "Bg", "relative_intensity": null, "raman_active": true, "kinetic_energy": "Y 82%"}, {"frequency_cm-1": 228, "symmetry": "Ag", "relative_intensity": null, "raman_active": true, "kinetic_energy": "Y 81%"}, {"frequency_cm-1": 232, "symmetry": "Bg", "relative_intensity": null, "raman_active": true, "kinetic_energy": "N 72%, Y 28%"}, {"frequency_cm-1": 233, "symmetry": "Au (∥ b)", "relative_intensity": 3, "raman_active": false, "kinetic_energy": "Y 79%"}, {"frequency_cm-1": 257, "symmetry": "Ag", "relative_intensity": null, "raman_active": true, "kinetic_energy": "N 90%"}, {"frequency_cm-1": 280, "symmetry": "Bg", "relative_intensity": null, "raman_active": true, "kinetic_energy": "Y 69%, N 19%"}, {"frequency_cm-1": 283, "symmetry": "Bu (⊥ b)", "relative_intensity": 6, "raman_active": false, "kinetic_energy": "Y 77%"}, {"frequency_cm-1": 310, "symmetry": "Bu (⊥ b)", "relative_intensity": 6, "raman_active": false, "kinetic_energy": "N 94%", "motion": "stretches Y–N"}, {"frequency_cm-1": 313, "symmetry": "Bg", "relative_intensity": null, "raman_active": true, "kinetic_energy": "N 96%", "motion": "stretches Y–N"}, {"frequency_cm-1": 328, "symmetry": "Bg", "relative_intensity": null, "raman_active": true, "kinetic_energy": "N 96%", "motion": "stretches Y–N"}, {"frequency_cm-1": 332, "symmetry": "Bu (⊥ b)", "relative_intensity": 4, "raman_active": false, "kinetic_energy": "N 99%", "motion": "stretches Y–N"}, {"frequency_cm-1": 336, "symmetry": "Au (∥ b)", "relative_intensity": 0, "raman_active": false, "kinetic_energy": "N 99%", "motion": "stretches Y–N"}, {"frequency_cm-1": 337, "symmetry": "Ag", "relative_intensity": null, "raman_active": true, "kinetic_energy": "N 99%", "motion": "stretches Y–N"}, {"frequency_cm-1": 358, "symmetry": "Bg", "relative_intensity": null, "raman_active": true, "kinetic_energy": "N 94%", "motion": "stretches Y–N"}, {"frequency_cm-1": 363, "symmetry": "Ag", "relative_intensity": null, "raman_active": true, "kinetic_energy": "N 95%", "motion": "stretches Y–N"}, {"frequency_cm-1": 368, "symmetry": "Au (∥ b)", "relative_intensity": 5, "raman_active": false, "kinetic_energy": "N 96%"}, {"frequency_cm-1": 369, "symmetry": "Bu (⊥ b)", "relative_intensity": 0, "raman_active": false, "kinetic_energy": "N 97%"}, {"frequency_cm-1": 377, "symmetry": "Bu (⊥ b)", "relative_intensity": 4, "raman_active": false, "kinetic_energy": "N 96%"}, {"frequency_cm-1": 384, "symmetry": "Bg", "relative_intensity": null, "raman_active": true, "kinetic_energy": "N 98%"}, {"frequency_cm-1": 410, "symmetry": "Ag", "relative_intensity": null, "raman_active": true, "kinetic_energy": "N 100%", "motion": "stretches Y–N"}, {"frequency_cm-1": 412, "symmetry": "Bg", "relative_intensity": null, "raman_active": true, "kinetic_energy": "N 90%"}, {"frequency_cm-1": 412, "symmetry": "Au (∥ b)", "relative_intensity": 0, "raman_active": false, "kinetic_energy": "N 100%", "motion": "stretches Y–N"}, {"frequency_cm-1": 510, "symmetry": "Ag", "relative_intensity": null, "raman_active": true, "kinetic_energy": "N 97%", "motion": "stretches Y–N"}, {"frequency_cm-1": 510, "symmetry": "Au (∥ b)", "relative_intensity": 0, "raman_active": false, "kinetic_energy": "N 97%", "motion": "stretches Y–N"}, {"frequency_cm-1": 551, "symmetry": "Au (∥ b)", "relative_intensity": 0, "raman_active": false, "kinetic_energy": "N 100%", "motion": "stretches Y–N and La–N"}, {"frequency_cm-1": 553, "symmetry": "Ag", "relative_intensity": null, "raman_active": true, "kinetic_energy": "N 100%", "motion": "stretches Y–N and La–N"}]}}, "ground_state": {"method": "r²SCAN", "program": "dft", "energy_above_hull_meV_per_atom": 44, "magnetic_order": "none"}, "notes_on_the_results": {"notes": ["The second strongest line, at 56i cm⁻¹, is 96% as strong as the strongest, so a small error could make them change places. No line or strength counts as a value, since the structure is unstable.", "The Born charges, as means over directions and each element's atoms, are 5.25 for La, 4.24 for Y and −4.49 for N.", "An imaginary frequency means that in r²SCAN the crystal would distort along that vibration. Moving the atoms along the vibration at 56i cm⁻¹ would lower the space group to Pc.", "The remaining notes are on the crystal's structure and ground state.", "At its size, the gap in r²SCAN is typically 20 to 40% too narrow, by our tests, and can be under half the real one."]}, "run_times": {"this_property": ["r²SCAN DFPT Γ-point phonons, permittivity and Born charges with their ground state (16 atoms, 144 k-points, further k-points of its own for the field's response): 4.2 min on 16 vCPUs (Intel Xeon)."]}}